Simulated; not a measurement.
{"reaction": "SbH2I → SbH + HI", "what": "Reductive elimination of H–I from dihydridoiodoantimony, in the gas", "about": "Each species is calculated as one uncharged molecule in vacuum, in its lowest form found, whatever its form in a real solid, liquid or vapour. Molecules are chosen to fill series, and some have never been made.", "series": ["Reductive elimination of H–I from MH2I, in the gas", "Reductive elimination of H–X from SbH2X, in the gas"], "method": {"program": "The DFT code, in Gaussian basis sets, with all electrons and scalar relativity (X2C).", "structures": "Shapes, conformers and spins were searched with the learned potential OrbMol-v2. The lowest few of each spin were then relaxed in PBE0-D3(BJ), which also gave the harmonic vibrations. That used x2c-TZVPPall on C and H, and the energies' basis on other atoms.", "energies": "Single points on those structures, each with a search for lower electronic states, in x2c-TZVPPall (quadruple zeta from K on) with added diffuse functions, and with no counterpoise correction. Open shells are unrestricted, and so is a singlet where that lowers it. Each species has the spin that is lowest in ωB97M-V, which is the main method. ωB97M(2) is a double hybrid.", "CCSD(T)": "On restricted Hartree–Fock orbitals, in x2c-TZVPPall, plus MP2's change on going to x2c-QZVPPall with added diffuse functions. Hf to Hg instead have cc-pwCVTZ-PP and cc-pwCVQZ-PP, with core potentials. The valence is correlated, with any shells just under it, and the rest is frozen. It isn't extrapolated to a complete basis.", "thermal_terms": "An ideal gas at 1 bar, of rigid rotors with PBE0-D3(BJ)'s unscaled harmonic vibrations. The entropy of modes under about 100 cm⁻¹ is damped by Grimme's formula. Only one conformer counts, so entropies and free energies of floppy molecules are rough. All the methods share these terms, and the spin–orbit shift.", "charges_and_bond_orders": "Intrinsic charges and spin populations come from the DFT code's own form of intrinsic atomic orbitals, and bond orders are Wiberg–Mayer indices in similar orbitals.", "spin_orbit_coupling": "Its shift is that of self-consistent two-component PBE0, in a triple-zeta basis with spin–orbit core potentials on heavy atoms. A light degenerate radical has its first-order lowering instead, and a free F, Cl or Br atom has its hydride's shift plus that lowering (an atom's from the DFT code's built-in PBE atom)."}, "check_against_measurements": "This reaction counts as unchecked, as the check had too few cases like it. On 16 measured enthalpies of reductive elimination (of H2, CH4, SiH4 or a halogen, mostly from groups 13 and 14), ωB97M-V is off by a mean of 11 kJ/mol (3.7%), and passes the marks that were set beforehand.", "check_of_the_search": "Of 139 random reactions that were searched again, with 2.5 times the effort and other random starts, 0 of 263 species and 2 of 32 saddles came out over 4 kJ/mol lower. The largest fall in a barrier was 41 kJ/mol (13%). The reaction enthalpies moved by a mean of 0.1 kJ/mol (0.04%). That leaves out 1 whose repeat hadn't ended.", "products_less_reactants": {"enthalpy_at_298_K_kJ_per_mol": {"ωB97M-V": 169.9, "PBE0-D3(BJ)": 179.2, "r²SCAN-D4": 172.4, "ωB97M(2)": 176.1, "CCSD(T)": 166.5}, "agreement": "The 5 values agree on its sign. They span 13 kJ/mol, or 8% of ωB97M-V's.", "its_parts_kJ_per_mol": {"ωB97M-V electronic energy": 178.4, "spin–orbit shift": -3.4, "PBE0-D3(BJ) zero-point energy": -10.9, "heating to 298 K": 5.8}, "PBE0-D3(BJ)_entropy_at_298_K_J_per_mol_K": 120, "ωB97M-V_Gibbs_energy_at_1_bar_kJ_per_mol": {"298 K": 134, "500 K": 110, "700 K": 85}, "D3(BJ)_dispersion's_part_of_PBE0's_value_kJ_per_mol": 6.4}, "barrier": {"path": "One step, in the reactant's spin, in which a hydrogen moves from the centre to the ligand, which leaves. No other mechanism was searched, and one may be faster. No saddle in the product's spin was searched, nor the crossing to it, so the real rate may be higher or lower by powers of ten.", "no_result": "The learned potential OrbMol-v2 found a saddle point, but neither PBE0-D3(BJ) nor ωB97M-V gave one from it that joins these reactants and products. That doesn't show that there is none."}, "species": [{"species": "SbH2I", "name": "dihydridoiodoantimony", "formula": "H2ISb", "spin": "singlet", "starts_relaxed": {"by the learned potential": 16, "by DFT, until clearly higher": 3}, "in_PBE0-D3(BJ)": {"bonds_to_the_centre": [{"ligand": "H", "count": 2, "distances_Å": {"Sb–H": 1.711}, "bond_order": 0.97, "relaxed_force_constant_N_per_m": 225, "ligand's_intrinsic_charge_e": -0.08}, {"ligand": "I", "count": 1, "distances_Å": {"Sb–I": 2.724}, "bond_order": 0.96, "relaxed_force_constant_N_per_m": 150, "ligand's_intrinsic_charge_e": -0.23}], "angles_degrees": {"H–Sb–H": [91], "H–Sb–I": [94]}, "centre's_charge_e": {"intrinsic": 0.4, "Bader": 1.0}, "dipole_moment_D": 1.97, "highest_filled_level_eV": -7.19, "orbital_gap_eV": 5.08, "zero_point_energy_kJ_per_mol": 36.5, "entropy_at_298_K_J_per_mol_K": 299, "strongest_harmonic_infrared_bands_[cm⁻¹,km/mol]": [[202, 11], [581, 37], [833, 26], [1958, 251]], "atoms_Å": "Sb 0.000 0.000 0.000; H 0.106 1.494 -0.827; H -0.599 0.795 1.392; I 2.590 0.063 0.843"}}, {"species": "SbH", "name": "antimony monohydride", "formula": "HSb", "spin": "triplet", "⟨S²⟩_in_ωB97M-V": 2.005, "spins_tried": ["singlet", "triplet"], "starts_relaxed": {"by the learned potential": 18, "by DFT, until clearly higher": 2}, "in_PBE0-D3(BJ)": {"bonds_to_the_centre": [{"ligand": "H", "count": 1, "distances_Å": {"Sb–H": 1.716}, "bond_order": 0.99, "relaxed_force_constant_N_per_m": 221, "ligand's_intrinsic_charge_e": -0.08}], "centre's_charge_e": {"intrinsic": 0.08, "Bader": 0.33}, "centre's_intrinsic_spin_population": 2.05, "dipole_moment_D": 0.19, "highest_filled_level_eV": -6.46, "orbital_gap_eV": 3.59, "zero_point_energy_kJ_per_mol": 11.6, "entropy_at_298_K_J_per_mol_K": 212, "strongest_harmonic_infrared_bands_[cm⁻¹,km/mol]": [[1936, 176]], "atoms_Å": "Sb 0.000 0.000 0.000; H -1.532 -0.690 0.351"}}, {"species": "HI", "name": "hydrogen iodide", "formula": "HI", "smiles": "I", "spin": "singlet"}], "run_times": ["search over shapes, conformers and spins, with the learned potential OrbMol-v2, 3 runs (2 to 4 atoms): 10 to 26 s each on 4 vCPUs (AMD EPYC).", "PBE0-D3(BJ) relaxations and vibrations, in the DFT code, 3 runs (2 to 4 atoms): 9 to 199 s each on 4 vCPUs (AMD EPYC).", "single points in four functionals, with PBE0's charges and bond orders, in the DFT code, 3 runs (2 to 4 atoms): 8 to 62 s each on 4 vCPUs (AMD EPYC).", "PBE0 single points without and with spin–orbit coupling, in the DFT code, 3 runs (2 to 4 atoms): 3 to 10 s each on 4 vCPUs (AMD EPYC).", "CCSD(T) in a triple-zeta basis, and MP2 in a quadruple-zeta one, in the DFT code (4 atoms): 14 s on 8 vCPUs (AMD EPYC).", "CCSD(T) in a triple-zeta basis, and MP2 in a quadruple-zeta one, in the DFT code, 2 runs (2 atoms): 3 to 8 s each on 4 vCPUs (AMD EPYC).", "search for the saddle point, with the learned potential OrbMol-v2 (4 atoms): 42 s on 4 vCPUs (AMD EPYC).", "PBE0-D3(BJ) saddle search and vibrations, in the DFT code (4 atoms): 527 s on 4 vCPUs (AMD EPYC).", "ωB97M-V saddle search, relaxations and vibrations, in the DFT code (4 atoms): 995 s on 4 vCPUs (AMD EPYC)."]}